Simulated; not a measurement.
{"formula": "SrBiS2F", "space_group": "P4/nmm", "property": "point defect", "of": {"defect": "Bi vacancy"}, "method": {"name": "HSE06 supercell at one k-point, with the atoms held where r²SCAN+rVV10 left them after a search in PBEsol, and corrected for its size", "program": "VASP 6.6.1, with our DFT code for the band gap and the permittivities, our DFT code for the step to the valence-band top, and pydefect 0.10.1 for the correction", "known_error": "This sort of defect wasn't checked systematically, but donors' levels deeper than 0.1 eV were 0.3 eV from measured ones on average, and anion vacancies' 0.5 eV. Any check of this hybrid's levels against measurement, here or in the notes, used r²SCAN's step from the supercell's highest filled level to the valence-band top. None was repeated with the hybrid's own step, which is used here. That step is calculated in our DFT code, and is taken to be the same in VASP."}, "notes": ["The remaining notes are on the crystal's structure and ground state.", "The ground state's two gaps alone don't show whether spin–orbit coupling has inverted the bands.", "Without spin–orbit coupling, the gap in r²SCAN+rVV10 of a compound of Pb, Bi or Po can be far wider than the real one, as it is in PbTe and Bi₂Te₃.", "With spin–orbit coupling a gap in r²SCAN+rVV10 is usually too narrow, unless the bands are inverted, so it needn't be nearer the real one than the gap without."], "caution": "Some of these results are doubtful; see the notes after them.", "structure": {"origin_choice": 2, "cell": {"a": 4.03, "c": 13.905}, "sites": [["Sr", "2c", 0.25, 0.25, 0.1031], ["Bi", "2c", 0.25, 0.25, 0.6315], ["S", "2c", 0.25, 0.25, 0.3891], ["S", "2c", 0.25, 0.25, 0.81], ["F", "2a", 0.75, 0.25, 0]], "relaxed_in": "r²SCAN+rVV10", "starting_structure": "a measured one from the Crystallography Open Database"}, "values": {"host_band_gap_eV": 1.22, "stable_charges": [3, 1, -1], "transition_levels": [{"charges": "+3/+1", "above_valence_band_eV": 0.27, "below_conduction_band_eV": 0.95}, {"charges": "+1/-1", "above_valence_band_eV": 0.73, "below_conduction_band_eV": 0.49}]}, "ground_state": {"method": "r²SCAN+rVV10", "program": "our DFT code", "energy_above_hull_meV_per_atom": 0, "magnetic_order": "none"}, "notes_on_the_results": {"notes": ["By its imaginary polar vibration the perfect crystal would distort at 0 K, and these numbers are for the undistorted form.", "Charges from +3 to −3 were calculated, in a supercell of 80 atoms whose images lie 11.4 Å apart. There, at one mean-value k-point, away from Γ, VASP relaxed 41 defect structures with PBEsol, and then, with r²SCAN+rVV10, the best at each charge that the defect held. A relaxation stops, often at its first step in the second functional, once it is predicted to gain under 4 meV more in the first or 8 meV in the second, and that gain is counted. One that runs out of steps may have up to 50 meV left. The size correction (after Kumagai and Oba) uses a static permittivity taken as 15 to over 200 by axis. In our DFT code's perturbation theory with r²SCAN a polar vibration is imaginary, at 76i cm⁻¹, so the crystal has no static permittivity of its own, and that vibration is taken as real and very soft.", "VASP then ran HSE06 on seven of the defect's structures and on the perfect cell, with the atoms held. Those are the states that were stable in r²SCAN or might become so, and the hybrid hasn't tested any other charge. The valence-band top is the perfect cell's highest level, moved by HSE06's own step from its k-point to the true top, and the gap of 1.2 eV is HSE06's by our DFT code. These values leave out spin–orbit coupling, which narrows the ground state's gap by 0.51 eV. The step from the perfect cell's highest filled level to the valence-band top is 0.40 eV, by two HSE06 runs in our DFT code on r²SCAN+rVV10's structures: the perfect supercell at its one k-point, and the crystal's own cell on a k-mesh. Having only one k-point shifts that level, usually downwards through the exact exchange, and counting the step from it cancels that error.", "A hybrid can put a charge's structures and spins in another order than r²SCAN+rVV10 does, and tends to favour bonds between anions. So any other one that r²SCAN+rVV10 had relaxed was to be repeated too, if by r²SCAN+rVV10's differences of energy it would come within 0.2 eV of being stable in HSE06, or within 0.8 eV where it has more such bonds than r²SCAN+rVV10's choice. None came so near.", "As the Fermi level rises through the gap, the defect's charge goes from +3 to +1, then −1. (+3/+1) lies 0.27 eV above the valence-band top and 0.95 eV below the conduction-band bottom. It takes more than one electron at once (negative U), and there the charge +2 lies 0.25 eV higher. (+1/−1) lies 0.73 eV above the valence-band top and 0.49 eV below the conduction-band bottom. It takes more than one electron at once (negative U), and there the charge 0 lies 0.49 eV higher by a hydrogen-like estimate.", "At a charge of −1, one S atom nearby moves 1.6 Å towards the site, and then has 1 S at 2.06 Å. At a charge of +1, one S atom nearby moves 2.0 Å, into the empty site, and then has 2 S at 2.09 Å. At a charge of +3, one S atom nearby moves 3.4 Å, into the empty site, and then has 3 S at 2.05 to 2.16 Å.", "At a charge of −1 or above, the vacancy's holes can bond the anions around it in many ways. So further starting structures brought those anions together, or moved one towards the empty site. The most promising new structures, if any, were also relaxed in r²SCAN+rVV10, and count where it finds them clearly lower. A still lower one isn't ruled out. That near the valence-band top, and at so high a charge, (+3/+1) may not lie in the gap at all, given the error of the correction for the cell's size.", "At a charge of +3 it has in effect become S on Bi's site beside a vacancy of S. No barrier to that change was calculated, so a plain vacancy may persist, with other levels. Only the nearest neighbours are listed, so longer bonds may be left out."]}, "run_times": {"this_property": ["Our DFT code, r²SCAN single point, 2 runs (10 atoms): 7 s (36 k-points) and 11 s (243 k-points) on 4 vCPUs (AMD EPYC).", "Our DFT code, r²SCAN single point with band energies, 6 runs (10 atoms): from 6 s (36 k-points, bands at 8 k-points) to 10 s (147 k-points, bands at 4 k-points) on 4 vCPUs (AMD EPYC), summing to 48 s.", "Our DFT code, HSE06 single point with band energies (10 atoms, 98 k-points, bands at 1 k-point): 52 s on 16 vCPUs (AMD EPYC).", "Our DFT code, r²SCAN DFPT Γ-point phonons, permittivity and Born charges with their ground state (10 atoms, 128 k-points, 2,000-point k-mesh for the density and further k-points of its own for the field's response): 80 s on 16 vCPUs (AMD EPYC).", "pydefect, finite-size charge corrections, 51 runs: 3 to 7 s each on 4 vCPUs, summing to 3.3 min.", "Our DFT code, HSE06 single point of the perfect supercell for the step to the valence-band top (80 atoms, 1 k-point): 27 s on 16 vCPUs (Intel Xeon).", "Our DFT code, HSE06 single point with band edges for the step to the valence-band top (10 atoms, 72 k-points): 10 s on 16 vCPUs (Intel Xeon).", "Its runs, timed or not, include those on the perfect crystal, and the semilocal search for the defect's structures."]}}